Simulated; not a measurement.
{"material": "amorphous B₄₂Al₃₉Ba₁₉ oxide", "family": "silicate glasses and oxynitrides", "design": {"base": "B", "second": "Al", "second_percent": 39, "third": "Ba", "third_percent": 19, "fourth": null, "fourth_percent": 0, "nitrogen": 0}, "nominal_atomic_percent": {"Al": 16.22, "B": 17.46, "Ba": 7.9, "O": 58.42}, "method": "One cell of this glass, which learned potentials quenched from the melt and DFT then relaxed. One cell's values scatter about the glass's. Springs kept the hot anions from pairing. So fast a quench leaves more disorder than a real glass has, and the composition may really crystallise or unmix. VASP then calculated the cells in r²SCAN+rVV10 at one k-point, without spin. A cell counts as relaxed if no force is over 0.15 eV/Å. A learned potential proposes how the ions follow a strain or a field, and directions in which it slides are pinned. That can leave one cell's modulus a fifth too high. The moduli are Voigt's averages, an upper bound. Neighbours are counted within 1.32 times the cation's usual distance to its three nearest anions, and their means are over the cations. The mean bond length averages each kind of bond's median. The formation energy is from the elements' crystals and molecules, whose runs had their own cutoff and k-meshes, with no correction. The electrons' responses are plain r²SCAN's. The spectrum is of independent electrons on a finer mesh, with the empty bands raised by HSE06's shift. Tauc's line is fitted where α is 30,000 to 200,000 per cm, and no gap is given where it ends well below the cells' lowest transitions. The index is at 633 nm, from ε∞ in a finite field, with that spectrum's dispersion.", "check_against_measurements": {"summary": "Against measurements on dense films and bulk glasses of oxides and oxynitrides, this method's mean error, and its root-mean-square error in a change, were: density 1% low and 5% (45 cases); Young's modulus 18% low and 21% (29 cases); index 1% high and 3% (34 cases); dielectric constant κ 3% low and 37% (76 cases); Tauc gap 13% low and 23% (31 cases, and 1 with no value). Over amorphous materials of all sorts, they were 1% high and 2% for 50 bond lengths, and 1% high and 13% for 53 coordination numbers. No formation energy or thermal conductivity was compared.", "properties": {"density": {"bar": "met", "least_change_taken_as_resolved": "12%"}, "Young's modulus": {"bar": "missed, with an error in a change of 21% (23% among films), against a bar of 11% and 64% for predicting no change", "least_change_taken_as_resolved": "26%"}, "refractive index": {"bar": "missed, with an error in a change of 4.1% among films, against a bar of 3.5% and 19% for predicting no change", "least_change_taken_as_resolved": "7%"}, "dielectric constant κ": {"bar": "missed, with an error in a change of 37% (45% among films), against a bar of 15% and 90% for predicting no change", "least_change_taken_as_resolved": "57%"}, "Tauc gap": {"bar": "missed, with an error in a change of 23%, against a bar of 9% and 39% for predicting no change", "least_change_taken_as_resolved": "26%"}, "mean bond length": {"bar": "missed, with an error in a change of 2.7% among films, against a bar of 2% and 22% for predicting no change", "least_change_taken_as_resolved": "4%"}, "mean coordination number": {"bar": "missed, with an error in a change of 13% (15% among films), against a bar of 10% and 69% for predicting no change", "least_change_taken_as_resolved": "17%"}}}, "atoms_in_the_cell": {"Al": 17, "B": 17, "Ba": 8, "O": 59}, "density_g_per_cm3": 3.302, "youngs_modulus_gpa": 58.458, "mean_coordination": 4.524, "mean_bond_length_angstrom": 2.035, "formation_energy_ev_per_atom": -3.004, "static_dielectric_constant": 7.23, "refractive_index": 1.616, "tauc_gap_ev": 6.45, "bulk_modulus_gpa": 50.332, "shear_modulus_gpa": 22.373, "electronic_dielectric_constant": 2.572, "hse06_gap_between_levels_at_gamma_ev": 5.817, "failures": [], "structure_from_the_learned_potential": {"cubic_cell_side_angstrom": 11.106, "positions_angstrom": {"Al": [[5.96, 7.311, 8.937], [9.687, 3.023, 6.772], [8.468, 0.891, 8.264], [6.388, 2.896, 0.238], [11.086, 8.414, 1.286], [0.014, 10.295, 4.051], [3.773, 0.463, 7.057], [8.864, 10.728, 5.885], [6.162, 3.069, 8.065], [3.198, 1.589, 0.658], [8.483, 3.749, 9.768], [1.226, 4.451, 7.493], [8.901, 5.879, 5.516], [4.372, 4.054, 1.495], [9.889, 6.104, 8.34], [9.519, 2.471, 1.311], [2.694, 9.567, 10.828]], "B": [[5.257, 7.905, 0.518], [3.286, 2.916, 8.346], [0.818, 3.286, 0.567], [8.481, 9.577, 1.074], [8.461, 8.782, 8.167], [8.978, 11.061, 2.848], [7.485, 0.306, 10.929], [0.458, 5.599, 1.496], [9.835, 8.457, 5.437], [3.832, 9.066, 8.362], [3.566, 2.019, 3.262], [6.844, 5.399, 7.03], [2.627, 6.093, 2.386], [3.912, 7.717, 3.957], [2.231, 0.632, 4.879], [9.247, 3.904, 3.854], [6.348, 0.861, 6.427]], "Ba": [[7.923, 6.091, 1.217], [6.006, 8.647, 5.89], [2.562, 6.397, 10.035], [5.568, 10.308, 2.274], [1.677, 7.483, 5.943], [0.945, 3.358, 4.297], [0.602, 1.114, 8.965], [4.548, 4.415, 5.38]], "O": [[1.363, 5.497, 2.575], [3.674, 1.08, 2.306], [0.339, 3.02, 7.008], [4.337, 6.854, 4.92], [2.015, 2.868, 0.985], [2.625, 0.201, 10.933], [4.394, 7.812, 8.219], [6.871, 4.031, 6.768], [0.567, 5.915, 8.268], [1.362, 8.569, 0.229], [3.044, 1.566, 8.221], [6.096, 4.198, 1.449], [5.069, 1.16, 6.118], [5.567, 7.013, 10.593], [3.857, 3.341, 3.066], [10.931, 2.408, 0.229], [2.29, 3.758, 8.784], [10.13, 7.136, 5.321], [4.211, 8.831, 0.318], [7.289, 6.288, 6.083], [8.381, 0.684, 9.992], [7.154, 8.487, 8.477], [9.488, 3.15, 4.964], [8.306, 3.261, 0.364], [0.203, 9.221, 2.78], [8.35, 9.887, 2.461], [9.855, 3.54, 2.662], [2.096, 4.95, 6.061], [9.029, 5.382, 9.682], [8.672, 5.138, 3.937], [9.467, 8.807, 0.632], [9.514, 0.038, 4.124], [1.135, 0.512, 4.115], [2.878, 7.19, 3.12], [4.448, 2.779, 0.217], [5.993, 7.88, 1.638], [3.464, 5.569, 1.439], [6.541, 1.118, 0.381], [7.484, 10.082, 0.269], [6.708, 3.423, 9.65], [3.07, 1.729, 4.527], [10.879, 9.399, 5.576], [10.763, 6.648, 1.377], [4.471, 3.413, 7.918], [0.517, 4.653, 0.496], [6.806, 1.399, 7.661], [9.11, 0.922, 1.932], [2.457, 11.074, 6.02], [4.173, 9.024, 3.977], [9.465, 1.102, 6.75], [9.106, 2.695, 8.501], [7.125, 0.084, 5.657], [8.589, 8.974, 5.406], [9.524, 4.98, 6.911], [2.666, 9.183, 9.064], [6.2, 5.798, 8.137], [8.723, 10.137, 7.786], [4.429, 10.101, 7.709], [9.427, 7.814, 8.098]]}}, "structure_relaxed_by_dft": {"cubic_cell_side_angstrom": 11.052, "positions_angstrom": {"Al": [[5.952, 7.246, 8.922], [9.653, 2.994, 6.729], [8.422, 0.868, 8.209], [6.338, 2.881, 0.233], [10.998, 8.362, 1.227], [0.044, 10.27, 3.985], [3.769, 0.466, 7.055], [8.834, 10.673, 5.816], [6.125, 3.044, 8.007], [3.167, 1.587, 0.677], [8.438, 3.714, 9.714], [1.227, 4.415, 7.484], [8.885, 5.826, 5.452], [4.355, 4.063, 1.503], [9.851, 6.067, 8.307], [9.481, 2.417, 1.258], [2.666, 9.496, 10.788]], "B": [[5.226, 7.831, 0.55], [3.278, 2.904, 8.344], [0.806, 3.281, 0.55], [8.392, 9.492, 1.025], [8.447, 8.731, 8.133], [8.941, 10.961, 2.785], [7.404, 0.284, 10.853], [0.441, 5.583, 1.502], [9.824, 8.392, 5.361], [3.845, 9.032, 8.34], [3.554, 2.05, 3.287], [6.837, 5.355, 6.968], [2.621, 6.114, 2.386], [3.812, 7.777, 4.006], [2.224, 0.661, 4.896], [9.209, 3.855, 3.8], [6.318, 0.857, 6.361]], "Ba": [[7.906, 6.057, 1.199], [6.0, 8.607, 5.882], [2.598, 6.335, 10.001], [5.512, 10.278, 2.284], [1.689, 7.504, 6.169], [0.963, 3.39, 4.262], [0.6, 1.058, 8.907], [4.519, 4.495, 5.363]], "O": [[1.361, 5.501, 2.57], [3.661, 1.11, 2.329], [0.356, 2.987, 6.976], [4.181, 6.939, 5.03], [1.975, 2.846, 1.03], [2.602, 0.18, 10.922], [4.391, 7.767, 8.211], [6.855, 3.984, 6.709], [0.576, 5.884, 8.255], [1.34, 8.453, 0.183], [3.067, 1.544, 8.25], [6.08, 4.164, 1.465], [5.036, 1.155, 6.068], [5.557, 6.932, 10.573], [3.829, 3.379, 3.078], [10.875, 2.407, 0.155], [2.27, 3.731, 8.792], [10.123, 7.069, 5.256], [4.169, 8.74, 0.317], [7.265, 6.239, 6.001], [8.326, 0.649, 9.933], [7.154, 8.413, 8.479], [9.45, 3.129, 4.932], [8.25, 3.219, 0.353], [0.163, 9.29, 2.638], [8.281, 9.793, 2.422], [9.829, 3.468, 2.62], [2.098, 4.952, 6.071], [8.977, 5.348, 9.636], [8.633, 5.095, 3.867], [9.382, 8.739, 0.561], [9.469, 0.029, 4.068], [1.146, 0.543, 4.103], [2.868, 7.219, 3.105], [4.402, 2.79, 0.219], [5.956, 7.832, 1.674], [3.465, 5.585, 1.442], [6.467, 1.104, 0.359], [7.376, 10.0, 0.243], [6.662, 3.405, 9.593], [3.061, 1.764, 4.556], [10.871, 9.339, 5.483], [10.666, 6.618, 1.418], [4.441, 3.418, 7.869], [0.505, 4.65, 0.488], [6.768, 1.376, 7.609], [9.097, 0.85, 1.844], [2.424, 11.046, 6.047], [4.113, 9.079, 4.009], [9.43, 1.086, 6.694], [9.059, 2.665, 8.449], [7.1, 0.088, 5.582], [8.574, 8.911, 5.361], [9.488, 4.951, 6.876], [2.654, 9.16, 9.004], [6.187, 5.766, 8.069], [8.675, 10.082, 7.722], [4.463, 10.062, 7.697], [9.434, 7.782, 8.055]]}}, "run_times": ["melt and quench on the learned potential PET-MAD-S 1.6 (with VASP's single points, to correct its pressure), 6 runs (101 atoms): 6,813 to 8,080 s each on 4 vCPUs (AMD EPYC).", "r²SCAN+rVV10 relaxation in VASP, 6 runs (101 atoms): 291 to 1,175 s each on 16 vCPUs (AMD EPYC, Intel Xeon).", "r²SCAN response to a field in VASP, 4 runs (101 atoms): 963 to 2,046 s each on 16 vCPUs (AMD EPYC).", "r²SCAN response to a field in VASP (again, by damped steps, as the Born charges had missed their sum rule) (101 atoms): 2,017 s on 16 vCPUs (AMD EPYC).", "r²SCAN+rVV10 force constants in VASP, 4 runs (101 atoms): 517 to 756 s each on 16 vCPUs (AMD EPYC, Intel Xeon).", "r²SCAN+rVV10 elastic constants in VASP, 6 runs (101 atoms): 705 to 1,440 s each on 16 vCPUs (AMD EPYC, Intel Xeon).", "HSE06 levels in VASP, 4 runs (101 atoms): 145 to 214 s each on 16 vCPUs (AMD EPYC, Intel Xeon).", "r²SCAN optical spectrum in VASP, 4 runs (101 atoms): 682 to 865 s each on 16 vCPUs (AMD EPYC)."]}